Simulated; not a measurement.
{"formula": "La2Pt9Al16", "space_group": "Immm", "property": "optical response and colour of a metal", "method": {"name": "r²SCAN", "program": "dft", "known_error": "In our tests on 21 metals, its reflectance near 633 nm missed the measured one by 4 percentage points in the median, but by 19 to 28 in copper, TiN and AuAl₂, and in an earlier test by 38 in VN."}, "notes": ["The spectrum is that of independent particles, without local fields or spin–orbit coupling. The free electrons' damping isn't calculated, but taken as 0.1 eV. The transitions between bands are smeared by 0.1 eV, and their lifetimes, which would smooth peaks and dips, are left out.", "A reflectance is a flat surface's at normal incidence, and the colour is that of its mirror reflection in daylight. They and ε are means over polarisations. The film is free-standing and has that mean ε, and the sunlight is AM1.5G. The sphere is far smaller than the wavelength, and a value for a range is a mean over photon energy.", "r²SCAN misplaces the f levels of La, so the transitions from or to them are unreliable.", "The lowest plasmon is taken as the first energy at which ε₁ rises through zero with an ε₂ under 2, or under 5 if that zero is sharp. The strongest peak of energy loss can lie far higher. Over 8 eV ε₁ often grazes zero, so the plasmon can be many eV wide, and another zero could have counted. Its energy hasn't been tested against measurement."], "structure": {"cell": {"a": 4.165, "b": 11.988, "c": 18.302}, "sites": [["La", "4i", 0, 0, 0.2278], ["Pt", "2a", 0, 0, 0], ["Pt", "4h", 0, 0.2485, 0.5], ["Pt", "4j", 0.5, 0, 0.3766], ["Pt", "8l", 0, 0.3126, 0.3409], ["Al", "4g", 0, 0.3862, 0], ["Al", "4j", 0.5, 0, 0.0856], ["Al", "8l", 0, 0.1179, 0.3928], ["Al", "8l", 0, 0.1717, 0.0786], ["Al", "8l", 0, 0.3066, 0.2039]], "relaxed_in": "r²SCAN", "starting_structure": "a guess, made by putting other elements into another crystal's structure, and relaxing or resizing it with learned potentials"}, "values": {"unscreened_plasma_energy_of_free_electrons_eV": 4.04, "least_unscreened_plasma_energy_over_polarisations_eV": 2.22, "polarisation_of_plasmon_and_onset": "along a", "lowest_plasmon_eV": 16.46, "interband_onset_eV": null, "reflectance_percent": {"450 nm": 45, "550 nm": 50, "633 nm": 53, "650 nm": 53}, "permittivity_at_633_nm": {"ε1": -0.86, "ε2": 16}, "interband_ε2": {"0.5 eV": 62, "0.75 eV": 42, "1 eV": 33, "1.25 eV": 23, "1.5 eV": 19, "2 eV": 16, "3 eV": 12, "5 eV": 8.1}, "plasmonic_quality_−ε1/ε2_at_633_nm": 0.05, "colour_CIELAB": {"L*": 76, "a*": 2, "b*": 6, "C*": 6}, "sunlight_absorbed_by_an_opaque_piece_percent": 42, "daylight_through_a_10_nm_film_percent": 30, "width_of_hyperbolic_range_eV": 0.0, "absorption_of_a_small_sphere_in_water_um2_per_um3": {"400 to 700 nm": 18, "700 to 1350 nm": 5.8}, "mean_interband_ε2_from_800_to_2500_nm": 33}, "ground_state": {"method": "r²SCAN", "program": "dft", "energy_above_hull_meV_per_atom": 0, "magnetic_order": "none"}, "notes_on_the_results": {"notes": ["The free electrons' plasma energy is 4.04 eV (5.8 along a, 3.2 along b and 2.2 along c). The plasmon is given for light polarised along a, where the crystal conducts best. That polarisation's ε₁ first rises through zero at 2.41 eV, but with an ε₂ of 8.8 that is too damped to count as a plasmon. The lowest zero that is sharp, or has little loss, is the plasmon at 16.46 eV.", "For light polarised along a, the ε₂ of the transitions between bands is already over 1 at 0.3 eV, the lowest energy that is looked at, so no onset is given. A clear window, in which it stays under 1 just above the plasmon, is looked for only where the plasmon lies under 5 eV.", "At 633 nm, by axis, ε is −4.9 + 11i along a, −3.8 + 22i along b and 6.1 + 16i along c. Depending on the polarisation, it reflects 55% along a, 58% along b and 46% along c, a contrast of 13 points by the unrounded values.", "The absorption of a small sphere of it in water has no strong, clear peak between 0.5 and 5 eV, but rises to 63 μm² per μm³ by 5 eV. The sphere's plasmon needs ε₁ near −3.5 and a small ε₂.", "From 0.40 eV to 3.44 eV, ε₁ is negative for one polarisation and positive for another, and that is the widest of several such stretches. But to count as hyperbolic it has to be larger in size than ε₂ in both, and no such range is 0.05 eV wide. Within that stretch it comes nearest at 1.96 eV, where ε is −4.9 + 11i along a, −3.8 + 22i along b and 6.1 + 16i along c."]}, "run_times": {"this_property": ["r²SCAN single point with independent-particle optics (27 atoms, 144 k-points, 323 bands, k·p interpolation between the k-points): 2.5 min on 16 vCPUs (AMD EPYC)."]}}